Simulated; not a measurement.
{"what": "Modifying a surface, as before an etch: added HCl, on a rearranged form of amorphous InGaZnO₄ with OH", "coverage": "2 HCl molecules in the cell, which is 1.7 per nm²", "series": "The coverage changes, through 1, 2, 4, 6 and 8 in the cell.", "method": "Plane-wave PAW DFT in our DFT code, with a smooth cutoff centred on 570 eV, a Γ-centred 2×2 mesh, a dipole correction, and Gaussian smearing of 0.02 eV, extrapolated to zero. Slabs and gases were relaxed in r²SCAN+rVV10. RPBE, rev-vdW-DF2 and HSE06 are single points on the r²SCAN+rVV10 structures and lattice, and of those only rev-vdW-DF2 has dispersion. The cell keeps the untreated lattice, so a modified layer can be strained. Energies have no zero-point, thermal or spin–orbit terms, and none is a barrier. Each slab's energy had a search for lower electronic states, spin-polarised ones included (a lighter one in HSE06). Each gas is the lowest of a few shapes, in each functional's own lowest spin, which needn't be the measured ground state.", "starting_surface": "Ga₁₂In₁₂Zn₁₂H₁₄O₅₅, over 116.4 Å². The slab was cut from a glass that the learned potential PET-MAD-S 1.6 quenched from the melt, and that r²SCAN+rVV10 relaxed to zero stress. Its lower part is held, and carries three split water molecules. That potential placed the water, and annealed the slab, and r²SCAN+rVV10 then chose among several forms. This is one patch of 1.2 nm² of one glass, whose sites differ from each other and from other patches'. All that, and any count in its name, describes the surface as it was first made. A further search with nothing added, on learned potentials and then in DFT, found a rearranged form, which is the start here. Its energy against the first, in eV a cell, is -0.44 in r²SCAN+rVV10, -0.20 in RPBE and -0.43 in rev-vdW-DF2. Back bonds broken: 3 Ga–O, 2 In–O and 1 Zn–O. New ones: 2 In–O, 1 Ga–O and 1 Zn–O. A real surface needn't have this form.", "search": "Basin hopping with short anneals, on the learned potentials PET-MAD-XS and PET-MAD-S (1.6), which have no spin, tried 3,771 structures, with the added atoms on the surface, in its bonds and beneath it. From the lowest, 200 more were tried on another learned potential. The lowest from a search that began on the surface as it was first made was a start and a candidate too. The lowest structures with other added elements were also tried here, first on a learned potential. The surface's own atoms could move, but none was added or lost. A structure didn't count if a molecule had come off (but for a hydride that hydrogen bonds hold), if two like added atoms had bonded, if one lay among the held atoms, or if it stood over 6 Å above the starting top. DFT calculated 21 of them and relaxed 16, with PET-MAD-S choosing the optimiser's steps. The lowest in this cell needn't be the real surface's form, nor one that it can reach.", "known_errors": "This surface's values haven't been checked against measurements. On elemental metals, r²SCAN+rVV10 overbound 14 measured adatoms by a mean 12% of their bonds (0.41 eV), and RPBE erred by 5%. Against nine measured enthalpies of reactions among main-group gases, the bare electronic energies were off by a mean 2% (0.16 eV) in r²SCAN+rVV10, 8% in RPBE, 5% in rev-vdW-DF2 and 2% in HSE06. Against four of tungsten's fluorides, which also lack spin–orbit coupling, r²SCAN+rVV10 overbound by a mean 7% (0.9 eV). Removal energies haven't been checked against measurements, and aren't etch rates. They can jump by several eV between coverages, with how well the hole heals. Of about 1,600 whose remaining atoms another calculation also reached, a fifth were over 10% lower with the rest in its lowest known form. RPBE's removal energies can be far below the others'. In one test each on Si, TiN and HfO₂, relaxing the slabs in RPBE at its own volume raised them by 1, 5 and 19% (up to 0.65 eV), which closed under a fifth of that difference. A second search, twice as hard and from another seed, ended over 0.05 eV a cell above or below the first in 3 of 78 plain overlayers, and in 33 of 76 rebuilt layers. Those 33 differed by a median 3% of the mean reaction energy (0.04 eV), and four by over 10%. On the same structures and one k-point, VASP differed from our DFT code by a mean 0.7% in both 173 reaction energies (0.01 eV) and 100 removal energies (0.03 eV). Lower structures can still have been missed. A rebuilt layer's shift of levels depends on the structure that its search ended in, which all the methods share. In 76 such layers a second search moved it by a mean 22% (0.24 eV) in r²SCAN+rVV10, and by up to 2 eV, with a change of sign. It moved 78 plain overlayers' shifts by a mean 4%, and seven of those by 0.05 to 0.5 eV.", "lowest_structure_in_r²SCAN+rVV10": "Back bonds broken in the cell: 4 (2 of them to the starting surface's bridging OH, NHₓ or F). Added atoms that lie beneath a neighbour, other than H on N, O or a halogen: 0. Still whole: 0 of the 2 HCl. New bonds among the surface's own atoms: 1 Zn–O. Formed, and still on the surface: 1 H₂O (1 bonded to an atom of the surface).", "reaction_energies_eV (negative is downhill)": [{"reaction": "HCl(g) → HCl(surface, split or whole)", "mean_from_the_starting_surface": {"r²SCAN+rVV10": -1.84, "RPBE": -1.24, "rev-vdW-DF2": -1.7, "HSE06": -1.62}, "methods_on_its_sign": "they agree", "mean_from_1_to_2_in_the_cell": {"r²SCAN+rVV10": -1.65, "RPBE": -1.13, "rev-vdW-DF2": -1.48, "HSE06": -1.49}}], "taking_off_an_atom": {"about": "The energy to take one atom of the surface into the gas, alone or with ligands from within 5 Å. PET-MAD-S ranked up to 12 unlike atoms that have enough within that reach, mostly with only their own and the nearest others, and DFT relaxed what the easiest of those left behind. That had no further search, so each value is an upper bound on its reaction's energy in this cell. A lone atom was taken from a modified site. Bonds and moves are net changes, since a like atom can drop into the hole. Only these products were tried.", "from_this_surface": [{"leaves_as": "ZnCl₂(g)", "its_unpaired_electrons_in_r²SCAN+rVV10": 0, "energy_eV": {"r²SCAN+rVV10": 4.28, "RPBE": 2.73, "rev-vdW-DF2": 3.72, "HSE06": 3.72}, "methods_on_the_sign": "they agree", "bonds_cut": {"Zn–O": 4, "Ga–Cl": 1, "In–Cl": 1}, "net_bonds_gained_by_the_rest": {"Ga–O": 3, "In–O": 2, "Zn–O": 1}, "its_ligands": "It had none of its 2 ligands, and took 2 from other atoms.", "atoms_tried": 1, "largest_move_of_the_rest_Å": 1.71, "with_the_rest_in_its_lowest_known_form": {"about": "Another calculation reached a lower structure of the remaining atoms, by taking ZnF₂ off the surface with added HF (2 in the cell). Getting there from this one may take several hops, which weren't calculated.", "energy_eV": {"r²SCAN+rVV10": 3.42, "RPBE": 2.05, "rev-vdW-DF2": 3.08, "HSE06": 2.81}}}, {"leaves_as": "H₂O(g)", "its_unpaired_electrons_in_r²SCAN+rVV10": 0, "energy_eV": {"r²SCAN+rVV10": 1.09, "RPBE": 0.25, "rev-vdW-DF2": 0.95, "HSE06": 0.68}, "methods_on_the_sign": "they agree", "bonds_cut": {"Zn–O": 1}, "net_bonds_gained_by_the_rest": {"Zn–O": 1}, "its_ligands": "It had 2 of its 2 ligands already.", "atoms_tried": 12, "largest_move_of_the_rest_Å": 1.22}]}, "the_modified_layer": {"about": "All in r²SCAN+rVV10, as means over each group. For the surface's own atoms, two numbers are the values before and after the modification. Bonds are judged by distance. A back bond joins two of the starting surface's atoms, other than H and terminal groups, and counts as broken once it's 25% longer or another atom has gone into it. ICOHP (more negative for a stronger covalent bond, and not a bond energy) and the bond order ICOBI come from our DFT code's own, still provisional projection, and compare only between bonds of the same elements. Bader's charges are left out where their basins are in doubt. Löwdin's depend on the projection, and show only trends.", "added_atoms": [{"atoms": "1 Cl, bonded to 1 Ga", "height_over_those_Å": 1.7, "Bader_charge_e": -0.62, "Löwdin_charge_e": -0.28, "Cl–Ga": {"length_Å": 2.179, "ICOHP_eV": -6.67, "ICOBI": 0.83}}, {"atoms": "1 Cl, bonded to 1 In", "height_over_those_Å": 1.85, "Bader_charge_e": -0.66, "Löwdin_charge_e": -0.4, "Cl–In": {"length_Å": 2.411, "ICOHP_eV": -5.31, "ICOBI": 0.71}}, {"atoms": "2 H, bonded to 1 O", "height_over_those_Å": -0.52, "Bader_charge_e": 0.63, "Löwdin_charge_e": 0.39, "H–O": {"length_Å": 0.999, "ICOHP_eV": -8.99, "ICOBI": 0.7}}], "lowest_and_highest_added_atom_over_the_starting_top_Å": [-3.22, 0.18], "mean_distance_to_the_nearest_like_added_atom_Å": {"H": 2.27, "Cl": 4.02}, "the_surface's_atoms": [{"atoms": "1 Ga, bonded to 1 Cl of the added atoms", "rise_Å": 0.8, "Bader_charge_e": [1.94, 1.91], "change_of_Löwdin_charge_e": -0.09, "back_bonds_an_atom": {"before": 4.0, "kept": 3.0, "broken": 1.0}, "kept_back_bonds": {"to": "O", "length_Å": [1.842, 1.858], "ICOHP_eV": [-6.35, -5.86], "ICOBI": [0.682, 0.626]}}, {"atoms": "1 In, bonded to 1 Cl of the added atoms", "rise_Å": 0.15, "Bader_charge_e": [1.98, 1.92], "change_of_Löwdin_charge_e": -0.13, "back_bonds_an_atom": {"before": 6.0, "kept": 5.0, "broken": 1.0}, "kept_back_bonds": {"to": "O", "length_Å": [2.209, 2.214], "ICOHP_eV": [-3.2, -3.15], "ICOBI": [0.38, 0.373]}}, {"atoms": "2 O, bonded to 1 H of the added atoms", "rise_Å": -0.14, "Bader_charge_e": [-1.25, -1.25], "change_of_Löwdin_charge_e": 0.17, "back_bonds_an_atom": {"before": 2.0, "kept": 1.5, "broken": 0.5}, "kept_back_bonds": {"to": "Ga, Zn", "length_Å": [1.846, 1.997], "ICOHP_eV": [-5.41, -3.79], "ICOBI": [0.629, 0.401]}}], "broken_back_bonds_in_the_cell": 4}, "levels_eV": {"about": "The edges are the highest filled and lowest empty levels on the mesh, from the vacuum over the top face. The whole slab's are often states of its untreated back, so the upper half's take only levels with a third or more of their weight above about the starting slab's middle, and can jump by 1 eV or more as a level crosses that share. They are a thin slab's, which may be surface states, and aren't the bulk's ionisation energy or electron affinity.", "edges": {"r²SCAN+rVV10": {"before": {"whole_slab": [-6.23, -4.21], "upper_half": [-6.33, -4.21]}, "after": {"whole_slab": [-6.53, -4.65], "upper_half": [-6.97, -4.65]}}, "HSE06": {"before": {"whole_slab": [-6.98, -3.91], "upper_half": [-7.24, -3.91]}, "after": {"whole_slab": [-7.25, -4.33], "upper_half": [-7.83, -4.33]}}}, "rise_of_the_vacuum_level_over_the_held_atoms'_potential": {"r²SCAN+rVV10": 0.41, "RPBE": 0.42, "rev-vdW-DF2": 0.4, "HSE06": 0.4}}, "other_structures": {"others_that_r²SCAN+rVV10_relaxed_to_within_0.01_to_0.2_eV_a_cell": 5, "some_with_other_sites_or_bonds (which needn't be the next lowest)": [{"r²SCAN+rVV10_energy_above_this_one_eV_a_cell": 0.27, "added_atoms": "2 H bonded to 1 O; 1 Cl bonded to 1 In; 1 Cl bonded to 1 Zn. Broken bonds of the surface's own: 3. New ones: 1."}, {"r²SCAN+rVV10_energy_above_this_one_eV_a_cell": 0.6, "added_atoms": "2 H bonded to 1 O; 1 Cl bonded to 1 Ga; 1 Cl held by hydrogen bonds alone. Broken bonds of the surface's own: 0. New ones: 1."}]}, "structure": {"about": "Relaxed in r²SCAN+rVV10, in Cartesian Å, and without its 47 deepest atoms.", "cell": [[10.829, 0.0, 0.0], [0.318, 10.751, 0.0], [0.0, 0.0, 32.0]], "added": ["Cl 6.04 2.54 14.14", "Cl 2.32 1.06 13.76", "H 6.31 5.57 12.35", "H 4.72 5.72 10.74"], "others": ["H 11.06 10.34 13.85", "H 0.53 4.22 13.82", "O 10.25 10.10 13.38", "H 5.67 0.05 13.09", "H 4.17 3.40 13.06", "O 0.45 3.90 12.92", "O 10.25 6.51 12.86", "H 9.65 3.12 12.74", "O 7.18 5.16 12.59", "O 5.81 10.01 12.56", "O 8.88 2.54 12.52", "Zn 10.22 8.42 12.45", "Ga 7.20 3.26 12.44", "H 3.85 9.66 12.30", "O 3.72 3.75 12.26", "H 4.08 6.10 12.10", "Zn 9.47 0.68 12.06", "Ga 8.57 6.32 12.05", "O 8.26 8.10 11.91", "In 1.90 2.55 11.91", "O 3.22 9.14 11.77", "Ga 0.26 5.28 11.57", "O 4.82 6.35 11.52", "Ga 7.13 9.49 11.45", "O 0.41 1.14 11.20", "Zn 1.75 10.14 11.01", "O 7.97 0.11 10.94", "O 1.57 6.48 10.92", "O 6.33 2.73 10.91", "O 9.39 5.29 10.77", "H 1.20 7.38 10.77", "O 11.05 8.91 10.73", "Ga 4.58 3.20 10.65", "Zn 4.27 8.20 10.49", "O 1.14 3.95 10.42", "O 3.40 1.86 10.32", "O 6.16 8.58 10.14", "O 4.34 4.66 9.56", "In 10.71 2.13 9.44", "In 7.39 1.47 9.42", "O 8.87 3.01 9.30", "O 7.20 5.71 9.25", "In 2.33 5.44 9.22", "O 2.44 10.37 9.20", "Ga 10.32 9.26 9.10", "Ga 7.14 7.53 9.03", "Ga 8.86 4.88 8.99", "O 3.35 7.40 8.95", "Ga 2.80 1.21 8.70", "O 9.87 0.28 8.54", "O 8.79 8.28 8.43", "Zn 5.86 4.63 8.20", "O 10.44 5.42 8.19", "O 1.45 2.32 8.14", "O 6.67 0.15 8.01", "Zn 2.42 8.98 7.97", "O 6.47 2.80 7.96", "O 0.57 8.48 7.82"]}, "run_times": ["r²SCAN+rVV10 relaxation of the starting surface in our DFT code, with other functionals' single points, 2 runs (105 atoms): 732 to 1,729 s each on 16 vCPUs (AMD EPYC, Intel Xeon).", "r²SCAN+rVV10 relaxations of a gas in our DFT code, with other functionals' single points, 3 runs (2 to 3 atoms): 291 to 800 s each on 8 vCPUs (AMD EPYC).", "relaxations with the treatment undone, on the learned potential PET-MAD-S (1.6): 68 s on 16 vCPUs (Intel Xeon 6975P-C).", "HSE06 single points in our DFT code, from r²SCAN+rVV10's states, 2 runs (105 to 109 atoms): 1,409 to 4,689 s each on 32 vCPUs (AMD EPYC 9755, Intel Xeon).", "basin hopping on the learned potentials PET-MAD-XS and PET-MAD-S (1.6), 2 runs (109 atoms): 1,293 to 1,358 s each on 16 vCPUs (AMD EPYC, Intel Xeon).", "random changes to structures, with no calculation: 11 s on 4 vCPUs (AMD EPYC).", "relaxations with a learned potential, and not DFT, 2 runs (109 atoms): 1 to 48 s each on one shared H100.", "r²SCAN+rVV10 relaxations of a coverage's candidates in our DFT code, with other functionals' single points (109 atoms): 8,026 s on 16 vCPUs (Intel Xeon).", "r²SCAN+rVV10 relaxations of the surfaces that products leave behind, in our DFT code, with other functionals' single points (106 atoms): 1,071 s on 16 vCPUs (AMD EPYC)."]}